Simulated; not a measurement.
{"formula": "Ca2PtZn5", "space_group": "Cmcm", "property": "orbital make-up of the electronic states", "method": {"name": "r²SCAN, with Löwdin's projections of the states", "program": "our DFT code", "known_error": "In our tests on 61 crystals, our DFT code and VASP agreed within 0.05 eV on a centre and 1 point on a share nine times in ten, but another choice of orbitals often changes a share by 10 to 60% of itself, and typically moves a centre by 0.1 eV, or by 0.3 for an early metal's d and 0.7 for a metal's p."}, "notes": ["Our DFT code projects the states on free atoms' orbitals, made orthogonal by Löwdin's method, and our own script averages over energy, so counts and shares are approximate.", "A shell's centre is the mean energy of the middle 80% of its filled states, over all its element's atoms, and its marks are the means around their 10% and 90% points. Its count includes its share of the bonds, so a formally empty shell has one too.", "In our tests against measurement (in arXiv:1505.05245 and arXiv:2007.11150), r²SCAN put the d states of Zn and Cd 1.6 to 3.2 eV too high.", "Energies are from the Fermi level, and states are counted down to −12 eV, or −17 for Zn 3d. A shell may have gaps between its marks, so its centre is a mean and needn't be a level. Weight in a distant band can pull a mark far out, and the centre too.", "Densities of states are of both spins, and are converged to about 5%, except beside narrow peaks and in dips. Those at the Fermi level are averaged over about 0.1 eV, so beside a steep edge they take in its tail.", "The empty d shell of Ca is projected on for the shares, and not for the counts.", "The d shell of Ca is wide enough to take in part of the neighbours' states, so its weight at the Fermi level can be too high.", "These states are calculated without spin–orbit coupling, which would split Pt 5d."], "caution": "Some of these results are doubtful; see the notes after them.", "structure": {"cell": {"a": 4.317, "b": 15.892, "c": 8.925}, "sites": [["Ca", "4a", 0, 0, 0], ["Ca", "4c", 0, 0.1914, 0.25], ["Pt", "4c", 0, 0.5581, 0.25], ["Zn", "4c", 0, 0.3986, 0.25], ["Zn", "8f", 0, 0.188, 0.6109], ["Zn", "8f", 0, 0.3476, 0.5196]], "relaxed_in": "r²SCAN", "starting_structure": "a calculated one from the Alexandria database"}, "values": {"filled_shells": {"Pt 5d": {"electrons_per_atom": 9.5, "centre_eV": -2.9, "lower_mark_eV": -3.9, "upper_mark_eV": -2.0}, "Zn 3d": {"electrons_per_atom": 10.0, "centre_eV": -7.49, "lower_mark_eV": -8.0, "upper_mark_eV": -7.0}}, "states_at_the_fermi_level_per_eV_per_atom": 0.43, "mean_states_per_eV_per_atom_in_ranges_from_the_fermi_level": {"−1.5 to 0 eV": 0.37, "−0.3 to 0 eV": 0.4, "0 to 0.3 eV": 0.43, "0 to 1.5 eV": 0.43}, "shares_at_the_fermi_level_percent": {"Ca 3d": 29, "Pt 5d": 5, "Zn 3d": 1, "the rest": 64}, "states_at_the_fermi_level_per_eV_per_atom_of_its_element": {"Ca 3d": 0.51, "Pt 5d": 0.18, "Zn 3d": 0.007}}, "ground_state": {"method": "r²SCAN", "program": "our DFT code", "energy_above_hull_meV_per_atom": 61, "magnetic_order": "none"}, "notes_on_the_results": {"notes": ["Within 1.5 eV of the Fermi level the density of states, per eV and atom and averaged over about 0.1 eV, is highest (0.46) at +0.55 eV. Within 1.5 eV of the Fermi level it is lowest (0.28) at the lower end of that range.", "The rest of the states lies in shells that aren't named, such as most elements' outer s, or in no orbital, as between the atoms. At the Fermi level it is so large that the named shells are a poor description. Most metals' empty p shells aren't projected on, so their neighbours' counts and shares take in part of that weight."]}, "run_times": {"this_property": ["Our DFT code, r²SCAN single point with density of states, 2 runs (16 atoms, 324 k-points, 2,048-point k-mesh for the density of states): 69 s to 1.7 min each on 16 vCPUs (AMD EPYC).", "Of these, the runs added for the analysis of the shells (methods run: r²SCAN) used 27 vCPU-minutes.", "Of these, the runs added for the analysis of the Fermi level (methods run: r²SCAN) used 18 vCPU-minutes.", "A calculation may also rest on runs that weren't added for it."]}}